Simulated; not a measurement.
{"formula": "CsGdTeSe", "space_group": "P6_3mc", "property": "magnetic ground state among collinear orders", "method": {"name": "r²SCAN+rVV10", "program": "dft", "known_error": "On compounds whose moments are Gd's in our tests, it told rightly whether a magnet has a net moment or is an antiferromagnet in 74 of 88, and gave a net moment to 14 of the 68 antiferromagnets. Its competing phases and elements may have used any of our builds. Put on one zero, their energies agreed within 0.13 meV per atom in nine of ten, but about one magnetic run in fifty ended in another state."}, "notes": ["The moments are spins alone, and a site's is that within a sphere whose radius is about 0.4 of its atom's shortest bond.", "The values with spin–orbit coupling rest on a further run, with no atom moved and the spins started along c. All the others leave it out.", "The gap in r²SCAN+rVV10 is typically 20 to 30% too narrow, by our tests.", "With spin–orbit coupling a gap in r²SCAN+rVV10 is usually too narrow, so it needn't be nearer the real one than the gap without.", "The nearest spins form triangles, whose three spins can't all be opposed. So a non-collinear order, which this search leaves out, may be lower."], "caution": "Some of these results are doubtful; see the notes after them.", "values": {"magnetic_order": "antiferromagnetic", "kind_of_order_is_decided_in_this_method": true, "net_moment_μB_per_formula_unit": 0.0, "site_moments_μB": {"Gd": [7.0, -7.0]}, "with_spin_orbit": {"sizes_of_spin_moments_μB": {"Gd": 6.98}}, "without_it_on_the_same_k_points": {"sizes_of_spin_moments_μB": {"Gd": 7.0}}, "list_of_orders": [{"order": "the ground state's order (spins opposed in 2/3 of the Gd–Gd pairs at 4.39 Å and all at 8.59 Å)", "energy_meV_per_magnetic_atom": -1.6}, {"order": "spins opposed in 2/3 of the Gd–Gd pairs at 4.39 Å and half at 8.59 Å", "energy_meV_per_magnetic_atom": -1.6}, {"order": "spins opposed in 2/3 of the Gd–Gd pairs at 4.39 Å and none at 8.59 Å", "energy_meV_per_magnetic_atom": -1.6}, {"order": "spins opposed in none of the Gd–Gd pairs at 4.39 Å and all at 8.59 Å", "energy_meV_per_magnetic_atom": 0.0}, {"order": "parallel spins", "energy_meV_per_magnetic_atom": 0}]}, "structure": {"cell": {"a": 4.385, "c": 17.203}, "sites": [["Cs", "2b", "1/3", "2/3", 0], ["Gd", "2a", 0, 0, 0.2359], ["Te", "2b", "1/3", "2/3", 0.3404], ["Se", "2b", "1/3", "2/3", 0.6496]], "relaxed_in": "r²SCAN+rVV10", "starting_structure": "a calculated one from the Open Quantum Materials Database"}, "ground_state": {"method": "r²SCAN+rVV10", "program": "dft", "energy_above_hull_meV_per_atom": 13}, "notes_on_the_results": {"notes": ["By their coarse meshes of k-points, the list's energies can be several meV off.", "Spins are opposed in 2/3 of the Gd–Gd pairs at 4.39 Å. The spins form alternating (102) layers, 3.5 Å apart.", "This is the lowest state found from six collinear starts. The list's distances and energies, per Gd, are from rougher runs with fewer k-points, on the structure relaxed from parallel spins. With the two compared states relaxed and with the full k-points, this state lies 1.4 meV per Gd below parallel spins. The list leaves out further states, from 0.0 up."]}}